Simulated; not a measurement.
{"material": "Hf₃Rh₅ on c-BN(110)", "family": "contacts to nitride semiconductors", "design": {"semiconductor": "c-BN", "face": "(110)", "contact": "Hf3Rh5"}, "name": "Hf₃Rh₅ on c-BN(110)", "semiconductor": "c-BN", "semiconductor_face": "(110)", "contact": "Hf3Rh5", "contact_structure": "relaxed from COD 1523697", "contact_space_group": "Pbam", "spin": "none, so any magnetic order is left out", "terminating_element": null, "segregated_element": null, "method": "Periodic cells of alternating semiconductor and contact, each with two interfaces and its own orientation of the contact, which takes the strain. The learned potential PET-MAD chose each cell's endings and arrangement. Our DFT code then relaxed all but the semiconductor's middle in r²SCAN (PAW, 480 eV). A barrier joins r²SCAN's Fermi level to the bulk's HSE06 band edges through the electrostatic potential in that middle, with spin–orbit coupling in the valence edge. It and the interface energy are means of the cell's two interfaces. The interface energy is against the bulk semiconductor and the strained contact, whose strain energy is the learned potential's, at the chemical potentials given, which are in the middle of any range that is left free, and against the pure element for any added atoms. That with no reservoir has each cell at the potentials that favour it least, of those that the two crystals allow. A relaxation has settled once its forces are under 0.12 eV/Å and the next step promises under 0.03 eV, or once they are under 0.35 eV/Å and two steps have gained under 0.03 eV.", "check_against_measurements": {"summary": "This method failed its comparison with measurements on such contacts. Against published electron barriers of 13 contacts on GaN and AlN, it was 1.16 eV off (root mean square), though studies of n-type and p-type layers differ by more than that among themselves. Within one study, the difference between two contacts was 1.00 eV off, which is worse than the 0.42 eV of predicting none. AlGaN₂, BN, most compounds and interface energies are unchecked. That comparison came before the search was made to favour stoichiometric faces, and a rerun of most of its cases was still worse than predicting none. The calculated gaps of GaN and AlN are 3.15 and 5.61 eV, against a measured 3.43 (Liu et al., MRS Proceedings) and 6.02 (Physical Review B 82, 075208, 2010). So these values are this method's, and aren't known to be a real contact's.", "properties": {}}, "notes": ["with one cell, the barrier is that of the arrangement found, and another search could give a different one", "every interface is clean and at 0 K; the search lets the outer 3 to 4 Å of each crystal mix, which for a reactive metal can take up most or all of the contact, as that may be only 11 Å thick", "the search is short and can miss the lowest arrangement, and the barriers have no image lowering or band bending", "the k-mesh is shifted to leave out the zone's centre, so states at a band's very edge aren't sampled; a negative barrier means that the Fermi level lies in the band, and its size is rough", "VASP supplied the band edges' small steps from the k-mesh to the true extrema, and the spin–orbit shift", "in choosing the cells, any more or less N than a stoichiometric face has was priced at whichever end of the semiconductor's range of chemical potentials favours it least"], "electron_barrier_eV": 2.57, "hole_barrier_eV": 3.21, "hse06_band_gap_eV": 5.78, "interface_energy_J_per_m2": 3.6, "interface_energy_with_no_reservoir_J_per_m2": 3.89, "values_are": "means over the cells", "cells_without_a_result": 0, "barrier_standard_error_eV": 0.27, "barrier_standard_error_is": "from the 0.27 eV by which such a contact's cells usually scatter", "chemical_potentials_against_the_elements_eV": {"B": -1.32, "N": -1.32, "Hf": -1.26, "Rh": -0.76}, "cells": [{"contact_face": "(110)", "contact_strains_percent": [3.7, 2.7], "area_angstrom2": 55.4, "formula": "B96Hf16N96Rh24", "electron_barrier_eV": 2.57, "hole_barrier_eV": 3.21, "interface_energy_J_per_m2": 3.6, "rough_electron_barriers_at_the_semiconductors_upper_and_lower_faces_from_the_field_in_its_middle_eV": [2.75, 2.4], "k_mesh": [6, 2, 1], "largest_force_eV_per_angstrom": 0.347, "relaxation_settled": true, "thickest_mixed_layer_angstrom": 0.0, "contact_atoms": 40, "contact_atoms_over_3.6_angstrom_from_the_semiconductors": 24, "structure_from_the_learned_potential": {"lattice_angstrom": [[2.555, 3.613, 0.0], [-10.22, 7.227, 0.0], [-2.778, 0.828, 33.488]], "species": ["Rh", "Rh", "Hf", "Rh", "Rh", "Hf", "Hf", "Rh", "Rh", "Hf", "N", "N", "N", "N", "N", "B", "B", "B", "N", "B", "B", "B", "N", "N", "B", "B", "N", "N", "B", "N", "B", "B", "N", "B", "N", "N", "N", "B", "N", "B", "B", "N", "B", "N", "B", "B", "B", "N", "N", "B", "B", "N", "N", "B", "N", "B", "N", "B", "N", "B", "N", "B", "N", "B", "N", "N", "B", "B", "N", "B", "N", "N", "N", "N", "N", "N", "B", "B", "B", "B", "B", "B", "N", "N", "N", "N", "N", "N", "B", "B", "B", "B", "B", "B", "N", "N", "N", "N", "N", "N", "B", "B", "B", "B", "B", "B", "N", "N", "N", "N", "N", "N", "B", "B", "B", "B", "B", "B", "N", "N", "N", "N", "N", "N", "B", "B", "B", "B", "B", "B", "N", "N", "N", "N", "N", "N", "B", "B", "B", "B", "B", "B", "B", "N", "B", "B", "N", "N", "B", "N", "B", "B", "N", "N", "B", "N", "N", "B", "N", "B", "N", "B", "B", "N", "N", "B", "B", "B", "N", "B", "N", "B", "N", "B", "N", "B", "N", "N", "B", "B", "N", "N", "B", "B", "N", "B", "N", "B", "N", "N", "B", "B", "B", "N", "B", "N", "B", "B", "N", "N", "N", "N", "Hf", "Rh", "Rh", "Hf", "Hf", "Rh", "Rh", "Hf", "Rh", "Rh", "Hf", "Rh", "Rh", "Hf", "Rh", "Rh", "Hf", "Rh", "Rh", "Hf", "Hf", "Rh", "Rh", "Hf", "Rh", "Rh", "Hf", "Rh", "Rh", "Hf"], "cartesian_positions_angstrom": [[-4.243, 8.006, -13.638], [0.804, 1.824, -13.157], [-6.968, 7.41, -12.904], [0.142, 4.819, -12.745], [-2.79, 4.19, -12.656], [-2.601, 6.776, -11.835], [-7.669, 10.496, -11.81], [-5.117, 5.722, -11.606], [-5.354, 9.089, -11.476], [-0.992, 2.925, -11.414], [-2.517, 6.247, -9.628], [-7.708, 9.892, -9.578], [-5.093, 6.264, -9.536], [-7.671, 6.256, -9.519], [-2.496, 2.634, -9.533], [-6.377, 5.512, -9.5], [-6.386, 9.121, -9.48], [-3.835, 5.509, -9.487], [-0.021, 2.622, -9.475], [-1.236, 5.552, -9.406], [1.266, 1.938, -9.331], [-1.284, 1.848, -9.28], [-6.376, 4.47, -8.355], [-3.818, 4.467, -8.351], [-5.105, 7.23, -8.339], [-7.653, 7.219, -8.322], [-6.392, 8.101, -8.335], [-8.954, 8.08, -8.318], [-5.103, 3.603, -8.326], [-1.258, 4.497, -8.316], [-2.533, 3.619, -8.28], [-0.008, -0.032, -8.262], [1.269, 4.434, -8.245], [-0.014, 3.597, -8.216], [-2.546, 6.315, -7.044], [-5.109, 6.305, -7.049], [-7.664, 6.304, -7.035], [-6.384, 5.404, -7.035], [-7.659, 9.912, -7.006], [-3.828, 5.423, -7.024], [-6.378, 9.011, -7.012], [-2.549, 2.7, -7.012], [-1.276, 5.43, -6.982], [-0.004, 2.682, -6.984], [1.284, 1.793, -6.972], [-1.282, 1.792, -6.942], [-5.107, 7.213, -5.754], [-6.388, 4.507, -5.765], [-3.835, 4.512, -5.766], [-5.113, 3.61, -5.745], [-7.661, 7.207, -5.74], [-6.387, 8.111, -5.754], [-1.279, 4.508, -5.743], [0.003, -0.014, -5.718], [-8.942, 8.112, -5.741], [-2.56, 3.615, -5.73], [-1.283, 0.883, -5.717], [-0.006, 3.602, -5.709], [-5.112, 6.319, -4.478], [-6.387, 5.414, -4.468], [-7.667, 6.313, -4.473], [-3.836, 5.417, -4.467], [-2.561, 6.323, -4.476], [-6.388, 9.025, -4.462], [-7.666, 9.93, -4.466], [-2.561, 2.713, -4.468], [-1.284, 5.423, -4.457], [1.277, 1.805, -4.453], [-0.004, 2.708, -4.458], [-1.281, 1.81, -4.445], [-6.387, 8.13, -3.194], [-3.832, 4.517, -3.194], [-6.387, 4.517, -3.194], [-1.278, 4.517, -3.194], [-8.942, 8.13, -3.194], [-1.278, 0.903, -3.194], [-7.665, 7.227, -3.194], [-5.11, 3.613, -3.194], [-5.11, 7.227, -3.194], [-2.555, 3.613, -3.194], [-10.22, 7.227, -3.194], [0.0, 3.613, -3.194], [-7.665, 6.323, -1.916], [-2.555, 6.323, -1.916], [-5.11, 6.323, -1.916], [-2.555, 2.71, -1.916], [-7.665, 9.936, -1.916], [0.0, 2.71, -1.916], [-6.387, 9.033, -1.916], [-3.832, 5.42, -1.916], [-6.387, 5.42, -1.916], [-1.278, 5.42, -1.916], [1.278, 1.807, -1.916], [-1.278, 1.807, -1.916], [-6.387, 8.13, -0.639], [-3.832, 4.517, -0.639], [-6.387, 4.517, -0.639], [-1.278, 4.517, -0.639], [-8.942, 8.13, -0.639], [-1.278, 0.903, -0.639], [-7.665, 7.227, -0.639], [-5.11, 3.613, -0.639], [-5.11, 7.227, -0.639], [-2.555, 3.613, -0.639], [0.0, 0.0, -0.639], [0.0, 3.613, -0.639], [-7.665, 6.323, 0.639], [-2.555, 6.323, 0.639], [-5.11, 6.323, 0.639], [-2.555, 2.71, 0.639], [-7.665, 9.936, 0.639], [0.0, 2.71, 0.639], [-6.387, 9.033, 0.639], [-3.832, 5.42, 0.639], [-6.387, 5.42, 0.639], [-1.278, 5.42, 0.639], [-8.942, 9.033, 0.639], [-1.278, 1.807, 0.639], [-6.387, 8.13, 1.916], [-3.832, 4.517, 1.916], [-6.387, 4.517, 1.916], [-1.278, 4.517, 1.916], [-8.942, 8.13, 1.916], [-1.278, 0.903, 1.916], [-7.665, 7.227, 1.916], [-5.11, 3.613, 1.916], [-5.11, 7.227, 1.916], [-2.555, 3.613, 1.916], [-10.22, 7.227, 1.916], [0.0, 3.613, 1.916], [-7.665, 6.323, 3.194], [-2.555, 6.323, 3.194], [-5.11, 6.323, 3.194], [-2.555, 2.71, 3.194], [-7.665, 9.936, 3.194], [0.0, 2.71, 3.194], [-6.387, 9.033, 3.194], [-3.832, 5.42, 3.194], [-6.387, 5.42, 3.194], [-1.278, 5.42, 3.194], [1.278, 1.807, 3.194], [-1.278, 1.807, 3.194], [-5.113, 3.615, 4.447], [-6.391, 4.516, 4.459], [-7.67, 7.228, 4.46], [-5.112, 7.229, 4.456], [-3.832, 4.509, 4.464], [-6.393, 8.132, 4.47], [0.001, -0.001, 4.463], [-1.28, 4.511, 4.476], [-2.553, 3.605, 4.462], [0.002, 3.612, 4.463], [-8.945, 8.134, 4.474], [-1.276, 0.901, 4.479], [-6.39, 5.416, 5.717], [-2.56, 6.309, 5.729], [-5.113, 6.316, 5.737], [-3.838, 5.41, 5.717], [-7.664, 6.322, 5.748], [-6.391, 9.039, 5.736], [-7.665, 9.942, 5.755], [-1.276, 5.407, 5.741], [1.28, 1.812, 5.743], [0.002, 2.707, 5.757], [-2.557, 2.699, 5.76], [-1.274, 1.802, 5.75], [-5.118, 3.605, 6.954], [-7.657, 7.239, 6.988], [-6.389, 4.511, 7.0], [-5.112, 7.227, 6.992], [-3.842, 4.494, 7.002], [-2.554, 3.604, 7.011], [-6.382, 8.134, 7.019], [0.005, 0.004, 7.028], [-8.931, 8.129, 7.031], [0.01, 3.597, 7.033], [-1.273, 4.496, 7.032], [-1.278, 0.898, 7.046], [-6.38, 5.414, 8.265], [-3.852, 5.409, 8.244], [-5.106, 6.293, 8.279], [-2.563, 6.25, 8.29], [-6.379, 9.049, 8.292], [-1.267, 5.391, 8.306], [-7.651, 6.299, 8.32], [1.298, 1.814, 8.316], [-7.645, 9.94, 8.338], [-1.271, 1.792, 8.345], [0.009, 2.674, 8.35], [-2.564, 2.681, 8.351], [-5.127, 3.724, 9.253], [-7.645, 7.387, 9.343], [-2.58, 3.731, 9.448], [-3.809, 8.069, 9.514], [-5.1, 7.239, 9.534], [-6.362, 8.087, 9.533], [0.003, 3.636, 9.564], [0.009, 0.082, 9.564], [-3.891, 4.441, 9.555], [-1.302, 4.485, 9.585], [1.275, 4.488, 9.618], [-8.888, 8.09, 9.608], [-5.238, 5.233, 11.292], [1.698, 2.446, 11.284], [-1.022, 2.108, 11.505], [-6.218, 8.219, 11.726], [-1.012, 4.74, 11.771], [-3.375, 3.74, 12.449], [-3.655, 6.744, 12.632], [-9.456, 7.704, 12.779], [-7.053, 6.079, 13.089], [0.613, 3.484, 13.508], [-1.836, 2.534, 14.252], [-1.986, 5.392, 14.354], [-7.309, 8.98, 14.213], [-4.869, 4.7, 14.42], [-4.948, 7.393, 14.928], [0.149, 1.047, 15.295], [-7.722, 6.618, 15.648], [-0.221, 4.086, 16.148], [-3.193, 3.494, 16.384], [-3.216, 6.197, 16.67], [-8.336, 9.786, 16.691], [-5.761, 5.264, 16.959], [-6.207, 8.26, 17.201], [-1.277, 2.118, 17.73], [-9.155, 7.683, 18.072], [-1.465, 4.969, 18.408], [-4.063, 4.06, 18.897], [-4.424, 6.985, 19.003], [0.862, 3.37, 19.223], [-7.14, 6.213, 19.076]]}, "structure_relaxed_in_r2scan": {"lattice_angstrom": [[2.555, 3.613, 0.0], [-10.22, 7.227, 0.0], [-2.869, 0.881, 33.426]], "species": ["Rh", "Rh", "Hf", "Rh", "Rh", "Hf", "Hf", "Rh", "Rh", "Hf", "N", "N", "N", "N", "N", "B", "B", "B", "N", "B", "B", "B", "N", "N", "B", "B", "N", "N", "B", "N", "B", "B", "N", "B", "N", "N", "N", "B", "N", "B", "B", "N", "B", "N", "B", "B", "B", "N", "N", "B", "B", "N", "N", "B", "N", "B", "N", "B", "N", "B", "N", "B", "N", "B", "N", "N", "B", "B", "N", "B", "N", "N", "N", "N", "N", "N", "B", "B", "B", "B", "B", "B", "N", "N", "N", "N", "N", "N", "B", "B", "B", "B", "B", "B", "N", "N", "N", "N", "N", "N", "B", "B", "B", "B", "B", "B", "N", "N", "N", "N", "N", "N", "B", "B", "B", "B", "B", "B", "N", "N", "N", "N", "N", "N", "B", "B", "B", "B", "B", "B", "N", "N", "N", "N", "N", "N", "B", "B", "B", "B", "B", "B", "B", "N", "B", "B", "N", "N", "B", "N", "B", "B", "N", "N", "B", "N", "N", "B", "N", "B", "N", "B", "B", "N", "N", "B", "B", "B", "N", "B", "N", "B", "N", "B", "N", "B", "N", "N", "B", "B", "N", "N", "B", "B", "N", "B", "N", "B", "N", "N", "B", "B", "B", "N", "B", "N", "B", "B", "N", "N", "N", "N", "Hf", "Rh", "Rh", "Hf", "Hf", "Rh", "Rh", "Hf", "Rh", "Rh", "Hf", "Rh", "Rh", "Hf", "Rh", "Rh", "Hf", "Rh", "Rh", "Hf", "Hf", "Rh", "Rh", "Hf", "Rh", "Rh", "Hf", "Rh", "Rh", "Hf"], "cartesian_positions_angstrom": [[-4.219, 7.968, -13.6], [0.869, 1.757, -13.146], [-6.926, 7.358, -12.86], [0.283, 4.848, -12.718], [-2.684, 4.171, -12.658], [-2.471, 6.724, -11.801], [-7.602, 10.425, -11.83], [-5.006, 5.669, -11.586], [-5.245, 9.007, -11.424], [-0.842, 2.946, -11.429], [-2.516, 6.262, -9.598], [-7.699, 9.93, -9.585], [-5.108, 6.3, -9.532], [-7.675, 6.292, -9.522], [-2.517, 2.655, -9.52], [-6.383, 5.529, -9.523], [-6.387, 9.14, -9.522], [-3.854, 5.514, -9.557], [-0.035, 2.639, -9.463], [-1.251, 5.565, -9.386], [1.267, 1.95, -9.403], [-1.312, 1.88, -9.288], [-6.373, 4.503, -8.35], [-3.829, 4.503, -8.349], [-5.105, 7.26, -8.365], [-7.658, 7.246, -8.35], [-6.398, 8.132, -8.341], [-8.951, 8.125, -8.318], [-5.105, 3.623, -8.352], [-1.277, 4.51, -8.296], [-2.561, 3.635, -8.313], [-0.003, -0.004, -8.309], [1.264, 4.468, -8.246], [-0.021, 3.612, -8.247], [-2.557, 6.326, -7.039], [-5.107, 6.333, -7.041], [-7.661, 6.324, -7.034], [-6.377, 5.428, -7.055], [-7.664, 9.936, -7.023], [-3.84, 5.429, -7.046], [-6.38, 9.036, -7.043], [-2.558, 2.721, -6.998], [-1.284, 5.442, -6.994], [-0.011, 2.703, -6.985], [1.28, 1.811, -7.001], [-1.291, 1.812, -6.96], [-5.111, 7.228, -5.761], [-6.393, 4.526, -5.767], [-3.841, 4.519, -5.758], [-5.124, 3.621, -5.762], [-7.659, 7.224, -5.759], [-6.386, 8.134, -5.762], [-1.278, 4.519, -5.741], [0.004, -0.007, -5.74], [-8.945, 8.129, -5.748], [-2.565, 3.626, -5.734], [-1.279, 0.9, -5.722], [-0.002, 3.614, -5.721], [-5.112, 6.322, -4.475], [-6.389, 5.418, -4.477], [-7.665, 6.323, -4.478], [-3.836, 5.423, -4.475], [-2.557, 6.328, -4.476], [-6.384, 9.03, -4.474], [-7.666, 9.933, -4.47], [-2.558, 2.713, -4.464], [-1.284, 5.425, -4.464], [1.278, 1.804, -4.464], [-0.002, 2.709, -4.461], [-1.28, 1.809, -4.452], [-6.387, 8.13, -3.194], [-3.832, 4.517, -3.194], [-6.387, 4.517, -3.194], [-1.278, 4.517, -3.194], [-8.942, 8.13, -3.194], [-1.278, 0.903, -3.194], [-7.665, 7.227, -3.194], [-5.11, 3.613, -3.194], [-5.11, 7.227, -3.194], [-2.555, 3.613, -3.194], [-10.22, 7.227, -3.194], [0.0, 3.613, -3.194], [-7.665, 6.323, -1.916], [-2.555, 6.323, -1.916], [-5.11, 6.323, -1.916], [-2.555, 2.71, -1.916], [-7.665, 9.936, -1.916], [0.0, 2.71, -1.916], [-6.387, 9.033, -1.916], [-3.832, 5.42, -1.916], [-6.387, 5.42, -1.916], [-1.278, 5.42, -1.916], [1.278, 1.807, -1.916], [-1.278, 1.807, -1.916], [-6.387, 8.13, -0.639], [-3.832, 4.517, -0.639], [-6.387, 4.517, -0.639], [-1.278, 4.517, -0.639], [-8.942, 8.13, -0.639], [-1.278, 0.903, -0.639], [-7.665, 7.227, -0.639], [-5.11, 3.613, -0.639], [-5.11, 7.227, -0.639], [-2.555, 3.613, -0.639], [0.0, 0.0, -0.639], [0.0, 3.613, -0.639], [-7.665, 6.323, 0.639], [-2.555, 6.323, 0.639], [-5.11, 6.323, 0.639], [-2.555, 2.71, 0.639], [-7.665, 9.936, 0.639], [0.0, 2.71, 0.639], [-6.387, 9.033, 0.639], [-3.832, 5.42, 0.639], [-6.387, 5.42, 0.639], [-1.278, 5.42, 0.639], [-8.942, 9.033, 0.639], [-1.278, 1.807, 0.639], [-6.387, 8.13, 1.916], [-3.832, 4.517, 1.916], [-6.387, 4.517, 1.916], [-1.278, 4.517, 1.916], [-8.942, 8.13, 1.916], [-1.278, 0.903, 1.916], [-7.665, 7.227, 1.916], [-5.11, 3.613, 1.916], [-5.11, 7.227, 1.916], [-2.555, 3.613, 1.916], [-10.22, 7.227, 1.916], [0.0, 3.613, 1.916], [-7.665, 6.323, 3.194], [-2.555, 6.323, 3.194], [-5.11, 6.323, 3.194], [-2.555, 2.71, 3.194], [-7.665, 9.936, 3.194], [0.0, 2.71, 3.194], [-6.387, 9.033, 3.194], [-3.832, 5.42, 3.194], [-6.387, 5.42, 3.194], [-1.278, 5.42, 3.194], [1.278, 1.807, 3.194], [-1.278, 1.807, 3.194], [-5.111, 3.608, 4.462], [-6.384, 4.521, 4.463], [-7.667, 7.238, 4.464], [-5.108, 7.233, 4.464], [-3.839, 4.516, 4.465], [-6.385, 8.135, 4.468], [0.0, -0.001, 4.479], [-1.278, 4.513, 4.473], [-2.557, 3.612, 4.473], [0.002, 3.612, 4.478], [-8.945, 8.134, 4.471], [-1.275, 0.903, 4.476], [-6.391, 5.427, 5.736], [-2.559, 6.316, 5.738], [-5.115, 6.33, 5.734], [-3.84, 5.418, 5.734], [-7.662, 6.338, 5.741], [-6.386, 9.047, 5.745], [-7.663, 9.942, 5.759], [-1.268, 5.416, 5.749], [1.276, 1.817, 5.754], [0.001, 2.715, 5.763], [-2.549, 2.71, 5.759], [-1.272, 1.804, 5.764], [-5.115, 3.614, 6.973], [-7.66, 7.248, 7.007], [-6.39, 4.52, 6.995], [-5.115, 7.235, 7.016], [-3.836, 4.505, 6.999], [-2.545, 3.612, 7.038], [-6.386, 8.148, 7.017], [0.005, 0.015, 7.046], [-8.932, 8.141, 7.027], [0.004, 3.613, 7.053], [-1.272, 4.517, 7.028], [-1.276, 0.904, 7.043], [-6.376, 5.429, 8.287], [-3.859, 5.416, 8.274], [-5.11, 6.316, 8.283], [-2.565, 6.271, 8.276], [-6.389, 9.059, 8.325], [-1.263, 5.41, 8.329], [-7.656, 6.318, 8.321], [1.283, 1.828, 8.338], [-7.655, 9.946, 8.326], [-1.274, 1.804, 8.362], [0.001, 2.7, 8.344], [-2.556, 2.7, 8.344], [-5.115, 3.742, 9.243], [-7.653, 7.395, 9.377], [-2.57, 3.698, 9.542], [-3.793, 8.083, 9.503], [-5.092, 7.258, 9.571], [-6.368, 8.099, 9.548], [-0.01, 3.646, 9.594], [0.006, 0.072, 9.598], [-3.89, 4.473, 9.524], [-1.306, 4.519, 9.571], [1.273, 4.504, 9.612], [-8.899, 8.117, 9.6], [-5.216, 5.276, 11.245], [1.603, 2.459, 11.247], [-1.071, 2.17, 11.436], [-6.254, 8.282, 11.726], [-1.144, 4.82, 11.746], [-3.481, 3.758, 12.478], [-3.742, 6.803, 12.672], [-9.482, 7.704, 12.71], [-7.067, 6.145, 13.055], [0.582, 3.557, 13.437], [-1.849, 2.571, 14.184], [-2.043, 5.419, 14.358], [-7.347, 9.024, 14.206], [-4.947, 4.781, 14.413], [-5.026, 7.47, 14.968], [0.114, 1.073, 15.23], [-7.757, 6.662, 15.631], [-0.244, 4.105, 16.063], [-3.208, 3.512, 16.335], [-3.24, 6.232, 16.636], [-8.364, 9.821, 16.644], [-5.813, 5.314, 16.954], [-6.239, 8.318, 17.233], [-1.297, 2.141, 17.667], [-9.176, 7.722, 18.049], [-1.473, 4.984, 18.324], [-4.056, 4.088, 18.854], [-4.406, 6.997, 18.938], [0.816, 3.386, 19.122], [-7.192, 6.249, 19.094]]}}], "notes_on_the_results": {"notes": ["the search could add or remove atoms at the chemical potentials given, as if from a reservoir, and the interface energy includes what that gained; had the two crystals been their only source, with pure elements left over, the same cells would give 3.89 J/m², or less if those elements reacted in turn"]}, "run_times": ["structure search with the learned potential PET-MAD (232 atoms): 1,094 s on 16 vCPUs (AMD EPYC).", "r²SCAN relaxation in our DFT code (232 atoms): 1,411 s on 16 vCPUs (Intel Xeon).", "r²SCAN single point in our DFT code (232 atoms): 831 s on 16 vCPUs (AMD EPYC)."]}